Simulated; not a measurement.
{"formula": "Sc5CoRu4", "space_group": "P4/mmm", "property": "plasma frequency and Fermi velocity", "method": {"name": "r²SCAN", "program": "The DFT code and BoltzTraP2 26.3.1", "known_error": "In our tests on 28 metals, its plasma frequencies missed the measured ones by 13% in the median and were mostly too high, most of all in the magnets Fe and FeSn, at 1.7 and 2.6 times the measured."}, "notes": ["BoltzTraP2 interpolated the bands from 840 irreducible k-points. The sums over the Fermi surface are at 300 K, without spin–orbit coupling. The plasma frequency is Drude's, unscreened. All electrons are taken to have one mean free path λ, which isn't calculated. Correlations that make electrons heavier are left out.", "These are the figures of the magnetic order that is given, and can change much with that order.", "The remaining notes are on the crystal's structure and ground state.", "r²SCAN puts the magnetic metals Cr, Fe and Co too low in energy beside many of their compounds, so one that has been made can seem unstable, most of all where that element is among its competing phases.", "r²SCAN can give a metal moments that are too large, or that the real one lacks, and can choose the wrong order."], "structure": {"cell": {"a": 3.192, "c": 15.848}, "sites": [["Sc", "1a", 0, 0, 0], ["Sc", "2g", 0, 0, 0.2013], ["Sc", "2g", 0, 0, 0.4017], ["Co", "1d", 0.5, 0.5, 0.5], ["Ru", "2h", 0.5, 0.5, 0.101], ["Ru", "2h", 0.5, 0.5, 0.3037]], "relaxed_in": "r²SCAN", "starting_structure": "a calculated one from the Alexandria database"}, "values": {"plasma_frequency_eV": 5.45, "rms_fermi_velocity_1e5_m_per_s": 5.51, "resistivity_times_mean_free_path_1e-16_ohm_m2": 10.2, "lowest_plasma_frequency_eV": 4.07, "highest_plasma_frequency_eV": 6.03, "resistivity_times_mean_free_path_along_best_axis_1e-16_ohm_m2": 8.51, "resistivity_times_mean_free_path_along_worst_axis_1e-16_ohm_m2": 16.9, "spin_polarisation_of_current_percent": 4}, "ground_state": {"method": "r²SCAN", "program": "dft", "energy_above_hull_meV_per_atom": 7, "magnetic_order": "ferromagnetic"}, "notes_on_the_results": {"notes": ["The plasma frequency is 6.03 eV in the ab plane and 4.07 along c, with a root mean square of 5.45.", "The resistivity times λ is 8.51 × 10⁻¹⁶ Ω m² in the ab plane and 16.9 along c, with a harmonic mean of 10.2.", "The mean plasma frequency is 3.93 eV for the majority spin and 3.78 eV for the minority spin, which add in squares. In these sums the two spins have 0.29 and 0.32 states per eV and atom, with root-mean-square velocities of 5.73 and 5.29 × 10⁵ m/s. With one relaxation time, the current's spin polarisation is 4%, in favour of the majority spin."]}, "run_times": {"this_property": ["r²SCAN single point with band energies, 8 runs (10 atoms, 512 k-points, spin-polarised): from 22 s (bands at 63 k-points) to 39 s (bands at 320 k-points) on 16 vCPUs (AMD EPYC), summing to 3.8 min.", "BoltzTraP2, band interpolation and Boltzmann transport, 4 runs (10 atoms): from 20 s (18 bands, 63 irreducible k-points) to 30 s (19 bands, 840 irreducible k-points) on 4 vCPUs (AMD EPYC), summing to 1.7 min.", "Together these used 67 vCPU-minutes."]}}